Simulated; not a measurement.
{"formula": "Ag2Nb(S2)(P2S6)", "space_group": "Pnma", "property": "a calculation that gave no result", "of": "each d shell's own U and V, and the gap and moments with them", "method": {"name": "linear response for U and V, starting from the crystal as relaxed in r²SCAN", "program": "dft", "settings": {"element": "Nb"}, "in_general": "U, the repulsion within a d shell, and V, that with the ligands' p shells, come from their occupations' response to shifted levels, self-consistently in PBEsol, on the ground state's structure and magnetic order. A U belongs to its functional and orbitals, here the 2+ ions'. Gaps missed measured ones by 0.7 eV on average. A 3d oxide's valence top can be falsely O p, as in LiCoO₂. The DFT code calculates the states, their responses and each U and V. Our own scripts take means, gaps and orbitals' shares from its outputs, and the middle of any V that it gives only as a range."}, "notes": ["Its times may leave out other runs that it had begun."], "structure": {"cell": {"a": 12.395, "b": 26.633, "c": 6.813}, "sites": [["Ag", "8d", 0.0819, 0.0552, -0.0039], ["Ag", "8d", 0.1559, 0.0395, 0.5436], ["Nb", "8d", 0.1385, 0.696, 0.9753], ["P", "8d", 0.1128, 0.6064, 0.3172], ["P", "8d", 0.1646, 0.6073, 0.6352], ["S", "4c", 0.0268, 0.25, 0.049], ["S", "4c", 0.1963, 0.25, 0.5051], ["S", "4c", 0.2911, 0.25, 0.7453], ["S", "4c", 0.4335, 0.25, 0.2084], ["S", "8d", 0.0136, 0.6644, 0.2591], ["S", "8d", 0.0284, 0.6215, 0.7892], ["S", "8d", 0.0373, 0.538, 0.2902], ["S", "8d", 0.2469, 0.541, 0.6813], ["S", "8d", 0.2373, 0.166, 0.1872], ["S", "8d", 0.2475, 0.6206, 0.1576]], "relaxed_in": "r²SCAN", "starting_structure": "a measured one from the Crystallography Open Database"}, "notes_on_the_results": {"notes": ["The calculation needed more memory than a run is given here."]}, "run_times": {"this_calculation": ["PBEsol+U+V self-consistent Hubbard parameters by DFPT with ground states and bands, out of memory (104 atoms, 2 k-points, 2-point q-mesh): 35 min on 60 vCPUs (AMD EPYC)."]}}